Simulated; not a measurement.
{"formula": "Ba3CaBi2O9", "space_group": "P-3m1", "property": "effective masses", "method": {"name": "r²SCAN without spin–orbit coupling or phonons, as the bare bands' conductivity masses, averaged over each edge's carriers at 300 K", "program": "The DFT code and BoltzTraP2 26.3.1"}, "notes": ["A carrier's mass is the harmonic mean over directions.", "The distance to the next band is the least at one k-point, among the states within 0.1 eV of the edge."], "caution": "Some of these results are doubtful; see the notes after them.", "values": {"electron_mass_mₑ": 0.25, "electron_masses_by_direction_mₑ": {"in the ab plane": 0.24, "along c": 0.29}, "electron_density_of_states_mass_mₑ": 0.24, "effective_density_of_conduction_states_at_300_K_per_cm3": 3e+18, "conduction_bottom_at": "Γ", "distance_to_the_next_conduction_band_eV": 4.19, "hole_mass_mₑ": 2.3, "hole_masses_by_direction_mₑ": {"in the ab plane": 2.2, "along c": 2.5}, "hole_density_of_states_mass_mₑ": 6.5, "effective_density_of_valence_states_at_300_K_per_cm3": 4.1e+20, "valence_top_at": "A", "distance_to_the_next_valence_band_eV": 0.0}, "structure": {"cell": {"a": 6.065, "c": 7.454}, "sites": [["Ba", "1a", 0, 0, 0], ["Ba", "2d", "1/3", "2/3", 0.3392], ["Ca", "1b", 0, 0, 0.5], ["Bi", "2d", "1/3", "2/3", 0.8301], ["O", "3e", 0.5, 0, 0], ["O", "6i", 0.1716, 0.8284, 0.6794]], "relaxed_in": "r²SCAN", "starting_structure": "a calculated one from the Alexandria database"}, "ground_state": {"method": "r²SCAN", "program": "dft", "energy_above_hull_meV_per_atom": 7, "magnetic_order": "none"}, "notes_on_the_results": {"notes": ["The gap of these bands, 0.54 eV, is well under HSE06's with spin–orbit coupling, 1.38, so a light band's mass is probably too light.", "The remaining notes are on the crystal's structure and ground state.", "The crystal lies 7 meV per atom above another structure of this formula, one from the Materials Project in space group Immm.", "At its size, the gap in r²SCAN is typically 20 to 40% too narrow, by our tests, and can be under half the real one."], "on_the_method": {"known_error": "These bands' gap is far from HSE06's, which our tests don't cover, and a light band's mass can then be off by a factor of two or more."}}, "run_times": {"this_property": ["r²SCAN single point with band energies (15 atoms, 5×5×5 k-mesh, bands at 38 k-points): 15 s on 4 vCPUs (AMD EPYC).", "r²SCAN single point with band energies, 5 runs (15 atoms, 5×5×5 k-mesh): from 8 s (bands at 53 k-points) to 16 s (bands at 320 k-points) on 16 vCPUs (AMD EPYC), summing to 67 s.", "BoltzTraP2, band interpolation and Boltzmann transport (15 atoms, 7 bands, 540 irreducible k-points): 14 s on 4 vCPUs (AMD EPYC).", "Together these used 20 vCPU-minutes."]}}